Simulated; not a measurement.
{"formula": "LiAgGeF6", "space_group": "P-31c", "property": "relaxed structure and formation energy", "method": {"name": "r²SCAN", "program": "dft", "known_error": "On oxides and halides in our tests, it missed measured formation enthalpies by 0.07 eV per atom and volumes by 1% on average. Its competing phases and elements may have used any of our builds. Put on one zero, their energies agreed within 0.13 meV per atom in nine of ten, but about one magnetic run in fifty ended in another state."}, "notes": ["A learned potential took the relaxation's first steps, and DFT finished it. No distortion of lower symmetry was looked for, except any that an order of spins or orbitals brings, so the crystal may be unstable against one.", "The hull is built from a list of measured and predicted phases of these elements, in the same method. Most of those were relaxed by a learned potential and then loosely by DFT, which in a few left the potential's cell as it was.", "In our tests the cohesive energies of 22 transition metals missed by 0.4 eV per atom on average, and a compound carries its elements' errors in proportion.", "The formation energy is relative to bcc Li, fcc Ag, diamond Ge and F₂ molecules.", "Our list of phases has no other structure of this formula, so none was compared.", "r²SCAN puts Cu's and Ag's filled d levels too high, so such a compound's gap is typically 1 to 2 eV too narrow, and can close."], "structure": {"cell": {"a": 5.09, "c": 10.406}, "sites": [["Li", "2c", "1/3", "2/3", 0.25], ["Ag", "2b", 0, 0, 0], ["Ge", "2d", "2/3", "1/3", 0.25], ["F", "12i", 0.0308, 0.3858, 0.6516]], "relaxed_in": "r²SCAN", "before_relaxation": {"source": "a calculated one from the Alexandria database", "space_group": "P-31c", "cell": {"a": 5.219, "c": 10.522}, "sites": [["Li", "2c", "1/3", "2/3", 0.25], ["Ag", "2b", 0, 0, 0], ["Ge", "2d", "2/3", "1/3", 0.25], ["F", "12i", 0.0326, 0.3878, 0.6512]]}}, "values": {"formation_energy_eV_per_atom": -2.504, "energy_above_hull_meV_per_atom": 7, "cohesive_energy_eV_per_atom": 4.02, "band_gap_eV": 3.05, "gap_is_direct": true, "least_direct_gap_eV": 3.05, "density_g_per_cm3": 4.29, "volume_Å3_per_atom": 12.97, "magnetic_order": "none", "dimensions_of_bonding": 3, "is_polar": false, "nearest_neighbours_Å": {"Ge–F": 1.81, "Li–F": 2.01, "Ag–F": 2.46}, "neighbours": {"Li": "6 F at 2.01 Å [LiF₆ octahedron, angles 74 to 96°]", "Ag": "6 F at 2.46 Å [AgF₆ octahedron, angles 83 to 97°]", "Ge": "6 F at 1.81 Å [GeF₆ octahedron, angles 85 to 93°]", "F": "1 Ge at 1.81 Å, 1 Li at 2.01 Å and 1 Ag at 2.46 Å"}, "shortest_distances_of_other_pairs_Å": {"Li–Ge": 2.94, "Li–Ag": 3.92, "Ag–Ge": 3.92}, "lowest_mixture_of_other_formulas": [{"formula": "Ag2GeF6", "space_group": "P2_1/c", "share_of_atoms": 0.5, "formation_energy_eV_per_atom": -2.054, "structure_is_from": "Alexandria"}, {"formula": "Li2GeF6", "space_group": "P4_2/mnm", "share_of_atoms": 0.5, "formation_energy_eV_per_atom": -2.968, "structure_is_from": "the Materials Project"}], "energy_above_that_mixture_meV_per_atom": 7}, "notes_on_the_results": {"notes": ["Through its 6 F, Li shares edges with 3 Ge, and corners with 6 Ag. Through its 6 F, Ag shares corners with 6 Li and 6 Ge. Through its 6 F, Ge shares edges with 3 Li, and corners with 6 Ag.", "The relaxed crystal is itself among the listed phases, one from Alexandria.", "No moments survive from a start with parallel spins.", "The band gap is direct, at Γ."]}, "run_times": {"relaxation_and_ground_state": ["The learned potential PET-MAD, first guess at the structure, which DFT may not use (18 atoms): 13 s on 4 vCPUs (Intel Xeon).", "r²SCAN single point, 2 runs (18 atoms): 14 s (256 k-points) and 21 s (48 k-points, spin-polarised) on 4 vCPUs (Intel Xeon).", "r²SCAN relaxation (18 atoms, 48 k-points, 5 steps): 14 s on 4 vCPUs (Intel Xeon Platinum 8259CL).", "r²SCAN single point with band energies, 2 runs (18 atoms, 48 k-points): 14 s (bands at 35 k-points) and 25 s (bands at 27 k-points) on 4 vCPUs.", "Together these used 6.7 vCPU-minutes."]}}